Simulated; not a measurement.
{"formula": "SmGa2", "space_group": "P6/mmm", "property": "orbital make-up of the electronic states", "method": {"name": "r²SCAN, with Löwdin's projections of the states", "program": "our DFT code", "known_error": "In our tests on 61 crystals, our DFT code and VASP agreed within 0.05 eV on a centre and 1 point on a share nine times in ten, but another choice of orbitals often changes a share by 10 to 60% of itself, and typically moves a centre by 0.1 eV, or by 0.3 for an early metal's d and 0.7 for a metal's p."}, "notes": ["Our DFT code projects the states on free atoms' orbitals, made orthogonal by Löwdin's method, and our own script averages over energy, so counts and shares are approximate.", "A shell's centre is the mean energy of the middle 80% of its filled states, over all its element's atoms, and its marks are the means around their 10% and 90% points. Its count includes its share of the bonds, so a formally empty shell has one too.", "Energies are from the Fermi level, and states are counted down to −17 eV. A shell may have gaps between its marks, so its centre is a mean and needn't be a level. Weight in a distant band can pull a mark far out, and the centre too.", "Densities of states are of both spins, and are converged to about 5%, except beside narrow peaks and in dips. Those at the Fermi level are averaged over about 0.1 eV, so beside a steep edge they take in its tail.", "The rest of the states lies in shells that aren't named, such as most elements' outer s, or in no orbital, as between the atoms. Most metals' empty p shells aren't projected on, so their neighbours' counts and shares take in part of that weight.", "The d shell of Sm is wide enough to take in part of the neighbours' states, so its weight in the filled states and at the Fermi level can be too high.", "The remaining notes are on the crystal's structure and ground state.", "Sm is calculated as trivalent, with its 4f electrons held in the core, so their moment and levels are left out. Its PAW file is pslibrary's, regenerated with an added f projector that was set by agreement with VASP."], "values": {"filled_shells": {"Sm 5d": {"electrons_per_atom": 2.0, "centre_eV": -1.88, "lower_mark_eV": -6.8, "upper_mark_eV": -0.3}, "Ga 4s": {"electrons_per_atom": 1.0, "centre_eV": -7.05, "lower_mark_eV": -9.2, "upper_mark_eV": -3.5}, "Ga 4p": {"electrons_per_atom": 2.3, "centre_eV": -2.62, "lower_mark_eV": -7.1, "upper_mark_eV": -0.7}}, "states_at_the_fermi_level_per_eV_per_atom": 0.38, "mean_states_per_eV_per_atom_in_ranges_from_the_fermi_level": {"−1.5 to 0 eV": 0.63, "−0.3 to 0 eV": 0.39, "0 to 0.3 eV": 0.37, "0 to 1.5 eV": 0.23}, "shares_at_the_fermi_level_percent": {"Sm 5d": 66, "Ga 4p": 30, "Ga 4s": 2, "the rest": 3}, "states_at_the_fermi_level_per_eV_per_atom_of_its_element": {"Sm 5d": 0.75, "Ga 4s": 0.009, "Ga 4p": 0.17}}, "structure": {"cell": {"a": 4.213, "c": 4.236}, "sites": [["Sm", "1a", 0, 0, 0], ["Ga", "2d", "1/3", "2/3", 0.5]], "relaxed_in": "r²SCAN", "starting_structure": "a measured one from the Crystallography Open Database"}, "ground_state": {"method": "r²SCAN", "program": "our DFT code", "energy_above_hull_meV_per_atom": 0, "magnetic_order_without_4f_moments": "none"}, "notes_on_the_results": {"notes": ["Within 1.5 eV of the Fermi level the density of states, per eV and atom and averaged over about 0.1 eV, is highest (0.99) at −0.85 eV. It stays above half of that from −1.83 to −0.48 eV. Within 1.5 eV of the Fermi level it is lowest (0.074) at +1.30 eV."]}, "run_times": {"this_property": ["Our DFT code, r²SCAN single point with density of states (3 atoms, 900 k-points, 5,184-point k-mesh for the density of states): 13 s on 4 vCPUs (AMD EPYC)."]}}